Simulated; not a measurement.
{"formula": "PtAs2", "space_group": "Pa-3", "property": "relaxed structure and ground state", "method": {"name": "BLYP", "program": "dft", "in_general": "The crystal is relaxed with density functional theory in a plane-wave PAW code, using BLYP, a GGA functional, with spin. DFT starts from a learned potential's guess (PET-MAD or PET-OMat) where that lies near the starting structure, and from the starting structure too where the guess goes far. A few collinear magnetic orders are tried wherever a moment survives, and the relaxation keeps the starting symmetry unless such an order lowers it. All this is at 0 K, for perfectly ordered crystals, without zero-point energy, spin–orbit coupling, a Hubbard U or long-range dispersion forces."}, "values": {"volume_Å3_per_atom": 19.77, "density_g_per_cm3": 9.66, "formation_energy_eV_per_atom": -0.402, "band_gap_eV": 0.0, "magnetic_order": "none"}, "structure": {"cell": {"a": 6.191}, "sites": [["Pt", "4a", 0, 0, 0], ["As", "8c", 0.3844, 0.3844, 0.3844]], "relaxed_in": "BLYP", "starting_structure": "a measured one from the Crystallography Open Database", "before_relaxation": {"space_group": "Pa-3", "cell": {"a": 5.967}, "sites": [["Pt", "4a", 0, 0, 0], ["As", "8c", 0.383, 0.383, 0.383]]}}, "measured": ["Measured at an unlisted temperature: a = 5.967 Å (Stassen and Heyding, Canadian Journal of Chemistry, 1968; COD 9012408). The relaxed volume is 11.7% larger. In the measured cell, the relaxed fractional coordinates put every atom within 0.02 Å of its measured place."], "notes_on_the_results": {"notes": ["Relaxed PtAs₂: space group Pa-3, 12 atoms in the primitive cell, 19.77 Å³ per atom, 9.66 g/cm³", "Neighbours: Pt has 6 As at 2.59 Å [PtAs₆ octahedron, angles 86 to 94°]. As has 1 As at 2.48 Å and 3 Pt at 2.59 Å.", "Formation energy: −0.402 eV per atom, from fcc Pt (space group Fm-3m) and grey As (space group R-3m).", "Magnetism: no moments. No lower state came from starting with parallel spins.", "Band gap (BLYP): none, as the valence and conduction bands overlap, by at least 0.24 eV. The density of states at the Fermi level, averaged over about 0.1 eV, is 0.05 per eV per atom."]}, "run_times": {"this_calculation": ["BLYP single point, 5 runs (12 atoms): from 5 s (128 k-points, light settings) to 17 s (128 k-points, spin-polarised, light settings) on 4 vCPUs, summing to 60 s.", "BLYP relaxation, 2 runs (12 atoms): 26 s (250 k-points, 4 steps) and 30 s (5×5×5 k-mesh, 7 steps) on 4 vCPUs (Intel Xeon).", "BLYP single point with band energies, 3 runs (12 atoms, 250 k-points): from 13 s (bands at 15 k-points) to 32 s (bands at 60 k-points) on 4 vCPUs (AMD EPYC), summing to 63 s.", "BLYP single point with band energies (12 atoms, 250 k-points, bands at 196 k-points): 10 s on 16 vCPUs (AMD EPYC).", "Together these used 15 vCPU-minutes."]}}